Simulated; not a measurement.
{"material": "P6₃mc AlN(10-10) on P4₂/mnm RuO₂(110)", "what": "A dielectric film's permittivity, and the inverse capacitance of its ideal interface, calculated in r²SCAN+rVV10", "check_against_measurements": "The interface capacitance from this method failed its check against measurements, so it is only an ideal, abrupt interface's and shouldn't be taken for a real device's. On six measured capacitors it did worse than guessing, being about 60 m²/F too low for two of amorphous Al₂O₃, for which sapphire stood in, and from 7 too low to 9 too high for the others. The permittivities were far better than guessing, but also missed the bars that were set beforehand: the static one through a few crystals with soft modes, and the electronic one narrowly.", "cell": {"method": "Both lattices are from r²SCAN+rVV10 in VASP, and the electrode is strained to fit the film. This is the pair's smallest fit, whose faces needn't be those that would grow. The learned potential PET-MAD, with D3's dispersion, relaxed 32 placings and chose the endings and how the two lie. r²SCAN+rVV10 in our DFT code then relaxed the stack to 0.01 eV/Å, within any symmetry that it nearly had, and with the electrode's last 3 Å held where that potential left it. The DFT runs have no spin. It wasn't searched for unstable modes, and nothing tests whether the two would react.", "film": {"bulk_lattice_lengths_A": [3.102, 3.102, 4.972], "atoms": 128, "thickness_between_outer_atoms_A": 19.8, "plane_at_the_interface_before_relaxing": "4 Al and 4 N"}, "electrode": {"bulk_lattice_lengths_A": [4.469, 4.469, 3.11], "atoms": 72, "thickness_between_outer_atoms_A": 12.0, "plane_at_the_interface_before_relaxing": "3 O", "strain_in_the_plane": "+4.9% and −0.3%"}, "shortest_distance_across": "1.50 Å, from the electrode's O to the film's N"}, "definitions": "The permittivity is along the film's normal. For a film of thickness t, 1/C per area is t/(ε ε₀) plus this one interface's inverse capacitance, and a capacitor's other interface adds its own. t counts from where the film would begin if all its atoms had the density of its middle, and each Å by which that plane is moved into the film adds 11.29/ε m²/F. A negative value only means that the film acts thinner than t. The added oxide thickness is the same quantity in Å of SiO₂. The electrode's imperfect screening is included. A small part of that, the Fermi level's rise within its bands, was worked out from its levels outside the program. Here t counts from 0.09 Å above the electrode's highest atom. Our DFT code's own output counts t from the input's dielectric_boundary, midway between the two sides, and lacks that small part, so it prints another value.", "with_relaxed_ions": {"method": "r²SCAN+rVV10, on 8×2 k-points with 0.15 eV of Gaussian smearing. A charged sheet over the film draws in 3×10¹² electrons per cm², and the values come from a straight line through the potential's change in the film. The ions relax in its field, at 0 K, with the film free along its normal and in shear but clamped in its plane. Constant forces cancel those that the first relaxation left.", "program": "Our DFT code (PAW, 500 eV)", "known_error": "The permittivity was a median of 4% from measurements at room temperature, on 39 crystals, but four of the five measured above 30 came out 18 to 110% too high. The inverse capacitance failed its check, and in trials on about 40 stacks a thicker film, a tighter relaxation or an electrode's finer k-mesh moved it by up to 0.8 m²/F, but for one that then fell into another structure.", "errors_from_the_lines_bend_and_any_leak_alone": {"permittivity": 0.07, "inverse_capacitance_m2_per_F": 0.1}, "static_permittivity": 7.89, "inverse_interface_capacitance_m2_per_F": 0.0, "added_oxide_thickness_A": 0.0}, "with_frozen_ions": {"method": "r²SCAN+rVV10, on 8×2 k-points with 0.15 eV of Gaussian smearing. A charged sheet over the film draws in 3×10¹² electrons per cm², and the values come from a straight line through the potential's change in the film. The ions are frozen.", "program": "Our DFT code (PAW, 500 eV)", "known_error": "The permittivity was 5% too high on average, against 36 measured crystals. This inverse capacitance wasn't compared with measurements. A k-mesh twice as fine moved it by up to 0.3 m²/F on ten electrodes. VASP repeated it within 0.5 on five of the six stacks that had a value in both codes.", "errors_from_the_lines_bend_and_any_leak_alone": {"permittivity": 0.02, "inverse_capacitance_m2_per_F": 0.1}, "electronic_permittivity": 4.2, "inverse_interface_capacitance_m2_per_F": 0.5, "added_oxide_thickness_A": 0.2}, "bulk_crystal": {"method": "The dielectric response of the film's bulk crystal in r²SCAN+rVV10, along the film's normal, at 0 K and in a fixed cell", "program": "our DFT code", "known_error": "Against measurements, the electronic value was 5% too high on average (41 crystals). The static one was a median of 5% off (43), but up to 60% too high where a mode is soft, and over three times too high in rutile.", "pressure_at_this_lattice_GPa": 0.3, "static_permittivity": 7.74, "electronic_permittivity": 4.19}, "structure": {"about": "As relaxed above. The first 128 atoms are the film's.", "cell_in_the_plane_A": [[3.102, 0.0], [0.0, 19.887]], "symbols": "Al N Al N Al N Al N Al N Al N Al N Al N Al N Al N Al N Al N Al N Al N Al N Al N Al N Al N Al N Al N Al N Al N Al N Al N Al N Al N Al N Al N Al N Al N Al N Al N Al N Al N Al N Al N Al N Al N Al N Al N Al N Al N Al N Al N Al N Al N Al N Al N Al N Al N Al N Al N Al N Al N Al N Al N Al N Al N Al N Al N Al N Al N Al N Al N O Ru Ru O O O O Ru Ru O O O O Ru Ru O O O O Ru Ru O O O O Ru Ru O O O O Ru Ru O O O O Ru Ru O O O O Ru Ru O O O O Ru Ru O O O O Ru Ru O O O O Ru Ru O O O O Ru Ru O O O", "positions_A": "1.55 4.83 38.46; 1.55 3.09 38.66; 3.10 2.50 37.89; 3.10 0.61 37.81; 3.10 4.95 35.98; 3.10 3.06 36.01; 1.55 2.49 35.13; 1.55 0.58 35.12; 1.55 4.96 33.32; 1.55 3.06 33.32; 0.00 2.48 32.43; 0.00 0.58 32.42; 3.10 4.96 30.63; 3.10 3.06 30.63; 1.55 2.48 29.73; 1.55 0.58 29.72; 1.55 4.96 27.93; 1.55 3.06 27.93; 0.00 2.48 27.02; 0.00 0.58 27.01; 3.10 4.95 25.21; 3.11 3.06 25.22; 1.56 2.48 24.31; 1.56 0.58 24.28; 1.56 4.99 22.46; 1.57 3.08 22.52; 0.02 2.50 21.61; 0.01 0.56 21.53; 0.02 5.15 19.65; 0.03 3.18 19.86; 1.58 2.49 19.06; 1.58 0.59 18.84; 1.55 9.81 38.48; 1.55 8.06 38.67; 3.10 7.47 37.91; 3.10 5.57 37.82; 3.10 9.92 36.01; 3.10 8.03 36.03; 1.55 7.46 35.15; 1.55 5.55 35.12; 1.55 9.93 33.36; 1.55 8.03 33.35; 0.00 7.45 32.45; 0.00 5.55 32.43; 3.10 9.93 30.68; 3.10 8.03 30.66; 1.55 7.44 29.77; 1.55 5.54 29.73; 1.54 9.93 28.01; 1.55 8.03 27.98; 0.00 7.43 27.08; 0.00 5.54 27.03; 3.09 9.93 25.36; 3.10 8.03 25.30; 1.55 7.43 24.40; 1.55 5.54 24.31; 1.54 9.93 22.72; 1.55 8.05 22.63; 0.00 7.50 21.72; 0.01 5.61 21.56; 3.09 10.15 20.09; 0.00 8.29 20.00; 1.55 7.80 19.12; 1.57 5.97 18.86; 1.55 14.79 38.48; 1.55 13.04 38.69; 3.10 12.45 37.92; 3.10 10.55 37.85; 3.10 14.90 36.00; 3.10 13.01 36.05; 1.55 12.43 35.17; 1.55 10.53 35.15; 1.55 14.91 33.35; 1.55 13.01 33.36; 0.00 12.42 32.47; 0.00 10.52 32.47; 3.10 14.91 30.67; 3.10 13.02 30.68; 1.54 12.42 29.79; 1.55 10.52 29.80; 1.54 14.92 27.98; 1.54 13.02 28.01; -0.01 12.43 27.13; -0.01 10.53 27.13; 3.09 14.92 25.31; 3.08 13.03 25.34; 1.53 12.43 24.47; 1.54 10.53 24.49; 1.54 14.90 22.63; 1.51 13.02 22.69; 3.06 12.43 21.83; 3.09 10.56 21.88; 3.08 14.67 19.94; 2.98 12.79 20.01; 1.40 12.52 18.89; 1.54 10.59 19.09; 1.55 19.76 38.46; 1.55 18.01 38.67; 3.10 17.43 37.90; 3.10 15.53 37.84; 3.10 19.87 35.98; 3.10 17.98 36.02; 1.55 17.41 35.15; 1.55 15.50 35.14; 1.55 19.88 33.32; 1.55 17.98 33.34; 0.00 17.40 32.44; 0.00 15.50 32.46; 3.10 19.88 30.63; 3.10 17.99 30.65; 1.55 17.40 29.75; 1.55 15.51 29.77; 1.55 19.89 27.92; 1.55 17.99 27.96; 0.00 17.41 27.06; -0.01 15.51 27.09; 3.11 19.90 25.21; 3.10 18.00 25.26; 1.55 17.41 24.37; 1.54 15.51 24.40; 1.56 -0.01 22.47; 1.56 17.97 22.57; 0.01 17.35 21.70; 3.09 15.44 21.70; 0.03 19.78 19.68; 0.02 17.82 19.88; 1.57 17.02 19.16; 1.54 15.10 19.02; 1.62 0.31 6.00; 1.63 16.88 7.25; 0.08 0.31 7.07; 0.08 18.14 7.09; 0.08 15.63 7.09; 1.63 0.31 8.36; 1.63 16.87 9.07; 1.63 0.30 10.28; 0.08 16.87 10.25; 0.09 14.84 10.32; 0.08 18.89 10.27; 1.64 16.84 11.43; 1.63 0.30 12.20; 1.64 16.87 13.31; 0.08 0.30 13.44; 0.09 18.18 13.29; 0.10 15.58 13.44; 1.63 0.32 14.66; 1.65 17.15 15.16; 1.62 0.41 16.65; 0.10 17.24 16.31; 0.14 15.32 16.47; 0.07 19.13 16.58; 1.65 17.36 17.49; 1.62 13.57 6.00; 1.63 10.26 7.25; 0.08 13.57 7.07; 0.08 11.51 7.09; 0.08 9.00 7.09; 1.63 13.57 8.36; 1.63 10.25 9.11; 1.64 13.55 10.34; 0.08 10.25 10.35; 0.07 8.23 10.31; 0.09 12.26 10.34; 1.63 10.26 11.59; 1.65 13.52 12.33; 1.62 10.23 13.52; 0.10 13.55 13.61; 0.08 11.53 13.62; 0.06 8.92 13.48; 1.67 13.64 14.89; 1.59 9.93 15.45; 1.71 14.20 16.81; 0.03 9.70 16.62; 0.04 7.80 16.86; 0.25 12.86 17.41; 1.57 9.53 18.02; 1.62 6.94 6.00; 1.63 3.63 7.25; 0.08 6.94 7.07; 0.08 4.88 7.09; 0.08 2.37 7.09; 1.63 6.94 8.36; 1.63 3.62 9.07; 1.62 6.94 10.30; 0.07 3.62 10.25; 0.08 1.59 10.27; 0.07 5.65 10.28; 1.62 3.63 11.44; 1.62 6.94 12.24; 1.62 3.61 13.32; 0.06 6.92 13.50; 0.06 4.91 13.38; 0.07 2.31 13.33; 1.61 6.87 14.73; 1.60 3.51 15.19; 1.59 6.55 16.70; 0.05 3.49 16.36; 0.06 1.59 16.54; 0.04 5.37 16.48; 1.60 3.42 17.57"}, "run_times": ["structure search with the learned potential PET-MAD and D3 (200 atoms): 588 s on 16 vCPUs (AMD EPYC).", "r²SCAN+rVV10 relaxation of the stack in our DFT code (200 atoms): 699 s on 32 vCPUs (AMD EPYC).", "r²SCAN+rVV10 gating of the stack with frozen ions in our DFT code (200 atoms): 701 s on 32 vCPUs (AMD EPYC).", "r²SCAN+rVV10 gating of the stack with relaxed ions in our DFT code (200 atoms): 2,372 s on 60 vCPUs (Intel Xeon).", "r²SCAN+rVV10 dielectric response of the bulk crystal in our DFT code (4 atoms): 18 s on 16 vCPUs (AMD EPYC)."]}